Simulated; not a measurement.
{"formula": "Y3Fe7Si2", "space_group": "R-3m", "property": "orbital make-up of the electronic states", "method": {"name": "r²SCAN, with Löwdin's projections of the states", "program": "our DFT code", "known_error": "In our tests on 61 crystals, our DFT code and VASP agreed within 0.05 eV on a centre and 1 point on a share nine times in ten, but another choice of orbitals often changes a share by 10 to 60% of itself, and typically moves a centre by 0.1 eV, or by 0.3 for an early metal's d and 0.7 for a metal's p."}, "notes": ["Our DFT code projects the states on free atoms' orbitals, made orthogonal by Löwdin's method, and our own script averages over energy, so counts and shares are approximate.", "A shell's centre is the mean energy of the middle 80% of its filled states, over all its element's atoms, and its marks are the means around their 10% and 90% points. Its count includes its share of the bonds, so a formally empty shell has one too.", "Energies are from the Fermi level, and states are counted down to −12 eV, or −17 for Y 4d and Si 3p. A shell may have gaps between its marks, so its centre is a mean and needn't be a level. Weight in a distant band can pull a mark far out, and the centre too.", "Densities of states are of both spins, and are converged to about 5%, except beside narrow peaks and in dips. Those at the Fermi level are averaged over about 0.1 eV, so beside a steep edge they take in its tail.", "The rest of the states lies in shells that aren't named, such as most elements' outer s, or in no orbital, as between the atoms. Most metals' empty p shells aren't projected on, so their neighbours' counts and shares take in part of that weight.", "The d shell of Y is wide enough to take in part of the neighbours' states, so its weight in the filled states and at the Fermi level can be too high.", "The remaining notes are on the crystal's structure and ground state.", "r²SCAN puts the magnetic metals Cr, Fe and Co too low in energy beside many of their compounds, so one that has been made can seem unstable, most of all where that element is among its competing phases.", "r²SCAN can give a metal moments that are too large, or that the real one lacks, and can choose the wrong order."], "structure": {"cell": {"a": 5.2, "c": 23.882}, "sites": [["Y", "3a", 0, 0, 0], ["Y", "6c", 0, 0, 0.1418], ["Fe", "3b", 0, 0, 0.5], ["Fe", "18h", 0.1647, 0.8353, 0.4125], ["Si", "6c", 0, 0, 0.3317]], "relaxed_in": "r²SCAN", "starting_structure": "a calculated one from the Alexandria database"}, "values": {"filled_shells": {"Y 4d": {"electrons_per_atom": 2.3, "centre_eV": -2.03, "lower_mark_eV": -5.1, "upper_mark_eV": -0.5}, "Fe 3d": {"electrons_per_atom": 6.8, "centre_eV": -2.38, "lower_mark_eV": -4.0, "upper_mark_eV": -0.8}, "Si 3p": {"electrons_per_atom": 3.1, "centre_eV": -3.79, "lower_mark_eV": -6.6, "upper_mark_eV": -1.0}}, "states_at_the_fermi_level_per_eV_per_atom": 0.45, "mean_states_per_eV_per_atom_in_ranges_from_the_fermi_level": {"−1.5 to 0 eV": 1.07, "−0.3 to 0 eV": 0.29, "0 to 0.3 eV": 0.45, "0 to 1.5 eV": 0.75}, "shares_at_the_fermi_level_percent": {"Fe 3d": 44, "Y 4d": 25, "Si 3p": 7, "the rest": 24}, "states_at_the_fermi_level_per_eV_per_atom_of_its_element": {"Y 4d": 0.45, "Fe 3d": 0.34, "Si 3p": 0.19}}, "ground_state": {"method": "r²SCAN", "program": "our DFT code", "energy_above_hull_meV_per_atom": 93, "magnetic_order": "antiferromagnetic"}, "notes_on_the_results": {"notes": ["Within 1.5 eV of the Fermi level the density of states, per eV and atom and averaged over about 0.1 eV, is highest (1.89) at −0.90 eV. It stays above half of that from −1.38 to −0.38 eV. Within 1.5 eV of the Fermi level it is lowest (0.26) at −0.20 eV."]}, "run_times": {"this_property": ["Our DFT code, r²SCAN single point with density of states (24 atoms, 8×8×8 k-mesh, 15×15×15 k-mesh for the density of states, spin-polarised): 5.5 min on 16 vCPUs (AMD EPYC)."]}}